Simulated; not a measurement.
{"formula": "TiV3Ru4", "space_group": "Pmmm", "property": "optical response and colour of a metal", "method": {"name": "r²SCAN", "program": "dft", "known_error": "In our tests on 21 metals, its reflectance near 633 nm missed the measured one by 4 percentage points in the median, but by 19 to 28 in copper, TiN and AuAl₂, and in an earlier test by 38 in VN."}, "notes": ["The spectrum is that of independent particles, without local fields or spin–orbit coupling. The free electrons' damping isn't calculated, but taken as 0.1 eV. The transitions between bands are smeared by 0.1 eV, and their lifetimes, which would smooth peaks and dips, are left out.", "A reflectance is a flat surface's at normal incidence, and the colour is that of its mirror reflection in daylight. They and ε are means over polarisations. The film is free-standing and has that mean ε, and the sunlight is AM1.5G. The sphere is far smaller than the wavelength, and a value for a range is a mean over photon energy.", "These are the figures of the magnetic order that is given, and can change much with that order. The plasma energy and colour can be far off if the moments are false.", "The lowest plasmon is taken as the first energy at which ε₁ rises through zero with an ε₂ under 2, or under 5 if that zero is sharp. The strongest peak of energy loss can lie far higher. Over 8 eV ε₁ often grazes zero, so the plasmon can be many eV wide, and another zero could have counted. Its energy hasn't been tested against measurement.", "The remaining notes are on the crystal's structure and ground state.", "r²SCAN can give a metal moments that are too large, or that the real one lacks, and can choose the wrong order."], "structure": {"cell": {"a": 3.014, "b": 4.256, "c": 8.526}, "sites": [["Ti", "1a", 0, 0, 0], ["V", "1c", 0, 0, 0.5], ["V", "2r", 0, 0.5, 0.2546], ["Ru", "1f", 0.5, 0.5, 0], ["Ru", "1h", 0.5, 0.5, 0.5], ["Ru", "2s", 0.5, 0, 0.2516]], "relaxed_in": "r²SCAN", "starting_structure": "a calculated one from the Alexandria database"}, "values": {"unscreened_plasma_energy_of_free_electrons_eV": 5.03, "least_unscreened_plasma_energy_over_polarisations_eV": 4.21, "polarisation_of_plasmon_and_onset": "along b", "lowest_plasmon_eV": 10.91, "interband_onset_eV": null, "reflectance_percent": {"450 nm": 64, "550 nm": 59, "633 nm": 58, "650 nm": 58}, "permittivity_at_633_nm": {"ε1": 14, "ε2": 35}, "interband_ε2": {"0.5 eV": 68, "0.75 eV": 39, "1 eV": 31, "1.25 eV": 26, "1.5 eV": 29, "2 eV": 35, "3 eV": 31, "5 eV": 14}, "colour_CIELAB": {"L*": 81, "a*": 1, "b*": -4, "C*": 4}, "sunlight_absorbed_by_an_opaque_piece_percent": 38, "daylight_through_a_10_nm_film_percent": 11, "width_of_hyperbolic_range_eV": 0.0, "absorption_of_a_small_sphere_in_water_um2_per_um3": {"400 to 700 nm": 6.8, "700 to 1350 nm": 4.1}, "mean_interband_ε2_from_800_to_2500_nm": 35}, "ground_state": {"method": "r²SCAN", "program": "dft", "energy_above_hull_meV_per_atom": 26, "magnetic_order": "ferromagnetic"}, "notes_on_the_results": {"notes": ["The free electrons' plasma energy is 5.03 eV (5.4 along a, 5.4 along b and 4.2 along c). The plasmon is given for light polarised along b, where the crystal conducts best. That polarisation's ε₁ first rises through zero at 1.24 eV, but with an ε₂ of 27 that is too damped to count as a plasmon. The lowest zero that is sharp, or has little loss, is the plasmon at 10.91 eV.", "Up to 8 eV, the mean ε₂ of the transitions between bands has a local peak of 40 at 2.6 eV. For light polarised along b, the ε₂ of the transitions between bands is already over 1 at 0.3 eV, the lowest energy that is looked at, so no onset is given. A clear window, in which it stays under 1 just above the plasmon, is looked for only where the plasmon lies under 5 eV.", "The absorption of a small sphere of it in water has no strong, clear peak between 0.5 and 5 eV, but rises to 32 μm² per μm³ by 5 eV. The sphere's plasmon needs ε₁ near −3.5 and a small ε₂.", "From 1.13 eV to 1.24 eV, ε₁ is negative for one polarisation and positive for another, and that is the widest of several such stretches. But to count as hyperbolic it has to be larger in size than ε₂ in both, and no such range is 0.05 eV wide. Within that stretch it comes nearest at 1.19 eV, where ε is 2.8 + 28i along a, −2.7 + 29i along b and 2.5 + 28i along c."]}, "run_times": {"this_property": ["r²SCAN single point with independent-particle optics (8 atoms, 768 k-points, 384-point k-mesh for the optics, 141 bands, k·p interpolation between the k-points, spin-polarised): 94 s on 16 vCPUs (AMD EPYC)."]}}